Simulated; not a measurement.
{"series": "A molecule breaks one of a surface atom's bonds (the etchant: F₂; the proton's relay: none; the surface: Si₀.₅Ge₀.₅(100)-(2×1), with one F on each dimer atom; the site: 2; the atom's end groups at first: F; the kind of bond: one to the solid; the earlier steps' gas: F₂)", "what_changes": "the number of earlier steps on that atom, and where an atom has unlike bonds the one that breaks", "about": "These values are gathered from the members' own records, and the series may have further members that aren't given here. A pair of members is compared in the methods that have both. The methods disagree on it if two put it in opposite orders, each by more than any stated margin, and it's otherwise too close to tell if one is within that margin. Signs are counted likewise. A percentage is null where the mean size is within the margin. Agreement between methods doesn't show that they're right.", "quantities": [{"quantity": "the adsorption energy, in eV", "methods_and_checks": ["Plane-wave PAW DFT on slabs in the DFT code, with no zero-point terms. A learned potential proposed the structures, r²SCAN+rVV10 converged them, and any other method is a single point on those. Where 17 saddles from the same search were set against experiments, mostly for small molecules on silicon and metals, r²SCAN+rVV10's energy from the gas was off by 0.38 eV on average (70% of their mean size), and too low in 16. Against seven measured activation energies of eliminations from silanes, halodisilanes and germanes in the gas, r²SCAN+rVV10 with zero-point terms was off by 0.18 eV on average (8%), and missed our mark on the changes between like reactions (0.28 eV off, or about 100% of their mean size). On those molecules ωB97M-V (7%) and CCSD(T) (5%) met our marks. The highest step of one atom's removal didn't predict the measured activation energies of eight whole etches of Si and SiO₂, and missed our mark. Three of those, all by halogens or their atoms, had a stage for which no path to a stable product was found, and the other five were off by 0.8 eV on average (about 80%). RPBE has no dispersion term, so can put a state that dispersion binds, as it does a large adsorbed molecule, far too high. The methods' agreement is therefore also counted without it."], "members": [{"member": "0, (*Ge)(*GeF)(*Si)SiF, bond to *GeF (a dimer bond)", "note": "Its own record lists a doubt. A search for the etchant's first reaction there has a record of its own.", "r²SCAN+rVV10": -0.29, "HSE06-D3(BJ)": -0.06, "rev-vdW-DF2": -0.2, "RPBE": 0.15}, {"member": "1, (*Ge)(*Si)SiF₂, bond to *Ge (a back bond)", "note": "Its own record lists a doubt. A search for the etchant's first reaction there has a record of its own.", "r²SCAN+rVV10": -0.23, "HSE06-D3(BJ)": -0.03, "rev-vdW-DF2": -0.14, "RPBE": 0.2}, {"member": "2, (*Si)SiF₃, bond to *Si (a back bond)", "note": "Its own record lists a doubt. A search for the etchant's first reaction there has a record of its own. Earlier steps left its group in a pit, and the value includes the relief of any strain there.", "r²SCAN+rVV10": -0.23, "HSE06-D3(BJ)": -0.04, "rev-vdW-DF2": -0.14, "RPBE": 0.19, "ωB97M-V": -0.15}], "agreement": {"margin": 0.03, "all methods but RPBE": {"on_each_member's_sign": {"agree": 2, "disagree": 0, "too_close_to_tell": 1}, "on_each_pair's_order": {"agree": 0, "disagree": 0, "too_close_to_tell": 3}}, "all methods": {"on_each_member's_sign": {"agree": 0, "disagree": 3}, "on_each_pair's_order": {"agree": 0, "disagree": 0, "too_close_to_tell": 3}}, "HSE06-D3(BJ) against r²SCAN+rVV10": {"on_each_member's_sign": {"agree": 2, "disagree": 0, "too_close_to_tell": 1}, "on_each_pair's_order": {"agree": 0, "disagree": 0, "too_close_to_tell": 3}, "mean_difference": 0.207, "mean_absolute_difference_as_percent_of_the_mean_size": 82.7, "mean_absolute_difference_in_changes_between_members_as_percent_of_their_mean_size": 66.7}, "rev-vdW-DF2 against r²SCAN+rVV10": {"on_each_member's_sign": {"agree": 3, "disagree": 0}, "on_each_pair's_order": {"agree": 2, "disagree": 0, "too_close_to_tell": 1}, "mean_difference": 0.09, "mean_absolute_difference_as_percent_of_the_mean_size": 36.0, "mean_absolute_difference_in_changes_between_members_as_percent_of_their_mean_size": 0.0}, "RPBE against r²SCAN+rVV10": {"on_each_member's_sign": {"agree": 0, "disagree": 3}, "on_each_pair's_order": {"agree": 2, "disagree": 0, "too_close_to_tell": 1}, "mean_difference": 0.43, "mean_absolute_difference_as_percent_of_the_mean_size": 172.0, "mean_absolute_difference_in_changes_between_members_as_percent_of_their_mean_size": 33.3}}}, {"quantity": "the reaction energy, in eV", "methods_and_checks": ["Plane-wave PAW DFT on slabs in the DFT code, with no zero-point terms. A learned potential proposed the structures, r²SCAN+rVV10 converged them, and any other method is a single point on those. Where 17 saddles from the same search were set against experiments, mostly for small molecules on silicon and metals, r²SCAN+rVV10's energy from the gas was off by 0.38 eV on average (70% of their mean size), and too low in 16. Against seven measured activation energies of eliminations from silanes, halodisilanes and germanes in the gas, r²SCAN+rVV10 with zero-point terms was off by 0.18 eV on average (8%), and missed our mark on the changes between like reactions (0.28 eV off, or about 100% of their mean size). On those molecules ωB97M-V (7%) and CCSD(T) (5%) met our marks. The highest step of one atom's removal didn't predict the measured activation energies of eight whole etches of Si and SiO₂, and missed our mark. Three of those, all by halogens or their atoms, had a stage for which no path to a stable product was found, and the other five were off by 0.8 eV on average (about 80%). RPBE has no dispersion term, so can put a state that dispersion binds, as it does a large adsorbed molecule, far too high. The methods' agreement is therefore also counted without it."], "members": [{"member": "0, (*Ge)(*GeF)(*Si)SiF, bond to *GeF (a dimer bond)", "note": "Its own record lists a doubt. A search for the etchant's first reaction there has a record of its own.", "r²SCAN+rVV10": -7.78, "HSE06-D3(BJ)": -7.49, "rev-vdW-DF2": -7.29, "RPBE": -6.59, "ωB97M-V": -7.87}, {"member": "1, (*Ge)(*Si)SiF₂, bond to *Ge (a back bond)", "note": "Its own record lists a doubt. A search for the etchant's first reaction there has a record of its own. It's to the lowest product found. The first search's product gives -7.09 eV in r²SCAN+rVV10.", "r²SCAN+rVV10": -7.22, "HSE06-D3(BJ)": -6.87, "rev-vdW-DF2": -6.75, "RPBE": -6.08, "ωB97M-V": -7.27}, {"member": "2, (*Si)SiF₃, bond to *Si (a back bond)", "note": "Its own record lists a doubt. A search for the etchant's first reaction there has a record of its own. Earlier steps left its group in a pit, and the value includes the relief of any strain there.", "r²SCAN+rVV10": -7.65, "HSE06-D3(BJ)": -7.54, "rev-vdW-DF2": -7.39, "RPBE": -7.82, "ωB97M-V": -7.66}], "agreement": {"margin": 0.03, "all methods but RPBE": {"on_each_member's_sign": {"agree": 3, "disagree": 0}, "on_each_pair's_order": {"agree": 2, "disagree": 1}}, "all methods": {"on_each_member's_sign": {"agree": 3, "disagree": 0}, "on_each_pair's_order": {"agree": 2, "disagree": 1}}, "HSE06-D3(BJ) against r²SCAN+rVV10": {"on_each_member's_sign": {"agree": 3, "disagree": 0}, "on_each_pair's_order": {"agree": 2, "disagree": 1}, "mean_difference": 0.25, "mean_absolute_difference_as_percent_of_the_mean_size": 3.3, "mean_absolute_difference_in_changes_between_members_as_percent_of_their_mean_size": 42.9}, "rev-vdW-DF2 against r²SCAN+rVV10": {"on_each_member's_sign": {"agree": 3, "disagree": 0}, "on_each_pair's_order": {"agree": 2, "disagree": 1}, "mean_difference": 0.407, "mean_absolute_difference_as_percent_of_the_mean_size": 5.4, "mean_absolute_difference_in_changes_between_members_as_percent_of_their_mean_size": 41.1}, "ωB97M-V against r²SCAN+rVV10": {"on_each_member's_sign": {"agree": 3, "disagree": 0}, "on_each_pair's_order": {"agree": 3, "disagree": 0}, "mean_difference": -0.05, "mean_absolute_difference_as_percent_of_the_mean_size": 0.7, "mean_absolute_difference_in_changes_between_members_as_percent_of_their_mean_size": 14.3}, "RPBE against r²SCAN+rVV10": {"on_each_member's_sign": {"agree": 3, "disagree": 0}, "on_each_pair's_order": {"agree": 2, "disagree": 1}, "mean_difference": 0.72, "mean_absolute_difference_as_percent_of_the_mean_size": 11.0, "mean_absolute_difference_in_changes_between_members_as_percent_of_their_mean_size": 242.9}}}]}